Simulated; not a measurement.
{"formula": "RbNbTeO6", "space_group": "Imma", "property": "relaxed structure and formation energy", "method": {"name": "r²SCAN", "program": "dft", "known_error": "On oxides and halides in our tests, it missed measured formation enthalpies by 0.07 eV per atom and volumes by 1% on average. Its competing phases and elements may have used any of our builds. Put on one zero, their energies agreed within 0.13 meV per atom in nine of ten, but about one magnetic run in fifty ended in another state."}, "notes": ["A learned potential took the relaxation's first steps, and DFT finished it. No distortion of lower symmetry was looked for, except any that an order of spins or orbitals brings, so the crystal may be unstable against one.", "The values with spin–orbit coupling rest on a further run, with no atom moved. All the others leave it out.", "The hull is built from a list of measured and predicted phases of these elements, in the same method. Most of those were relaxed by a learned potential and then loosely by DFT, which in a few left the potential's cell as it was.", "In our tests the cohesive energies of 22 transition metals missed by 0.4 eV per atom on average, and a compound carries its elements' errors in proportion.", "A label such as O1 counts that element's sites, in the structure's order.", "The formation energy is relative to bcc Rb, bcc Nb, trigonal Te and O₂ molecules.", "Our list of phases has no other structure of this formula, so none was compared.", "The relaxed crystal is itself among the listed phases, one from the Materials Project.", "In a wide-gap oxide of Ti, V, Nb, Ta, Mo or W, the gap in r²SCAN is typically 0 to 15% below the measured edge of absorption, by our tests."], "structure": {"cell": {"a": 7.218, "b": 7.333, "c": 10.311}, "sites": [["Rb", "4e", 0, 0.25, 0.6285], ["Nb", "4a", 0, 0, 0], ["Te", "4c", 0.25, 0.25, 0.25], ["O", "4e", 0, 0.25, 0.3207], ["O", "4e", 0, 0.25, 0.9362], ["O", "16j", 0.195, 0.0636, 0.1279]], "relaxed_in": "r²SCAN", "before_relaxation": {"source": "a calculated one from the Materials Project", "space_group": "Imma", "cell": {"a": 7.316, "b": 7.442, "c": 10.452}, "sites": [["Rb", "4e", 0, 0.25, 0.6254], ["Nb", "4a", 0, 0, 0], ["Te", "4c", 0.25, 0.25, 0.25], ["O", "4e", 0, 0.25, 0.3223], ["O", "4e", 0, 0.25, 0.9366], ["O", "16j", 0.1961, 0.0631, 0.1278]]}}, "values": {"formation_energy_eV_per_atom": -2.06, "energy_above_hull_meV_per_atom": 0, "cohesive_energy_eV_per_atom": 5.0, "band_gap_eV": 3.08, "gap_is_direct": false, "least_direct_gap_eV": 3.34, "density_g_per_cm3": 4.89, "volume_Å3_per_atom": 15.16, "magnetic_order": "none", "formation_energy_with_spin_orbit_eV_per_atom": -2.052, "band_gap_with_spin_orbit_eV": 3.09, "least_direct_gap_with_spin_orbit_eV": 3.34, "dimensions_of_bonding": 3, "is_polar": false, "nearest_neighbours_Å": {"Te–O": 1.9, "Nb–O": 1.95, "Rb–O": 3.17}, "neighbours": {"Rb": "18 O (6 at 3.17 to 3.18 and 12 at 3.67 to 3.70 Å)", "Nb": "6 O (2 at 1.95 and 4 at 1.98 Å) [NbO₆ octahedron]", "Te": "6 O (4 at 1.90 and 2 at 1.95 Å) [TeO₆ octahedron, angles 87 to 93°]", "O1": "2 Te at 1.95 Å (136° apart) and 1 Rb at 3.17 Å", "O2": "2 Nb at 1.95 Å (141° apart) and 3 Rb (1 at 3.17 and 2 at 3.67 Å)", "O3": "1 Te at 1.90 Å, 1 Nb at 1.98 Å (Te–O–Nb 139°) and 3 Rb (1 at 3.18, 1 at 3.68 and 1 at 3.70 Å)"}, "shortest_distances_of_other_pairs_Å": {"Nb–Nb": 3.67}, "lowest_mixture_of_other_formulas": [{"formula": "RbNb3O8", "space_group": "Cmcm", "share_of_atoms": 0.444, "formation_energy_eV_per_atom": -2.852, "structure_is_by_analogy": true}, {"formula": "RbTe2O6", "space_group": "C2/m", "share_of_atoms": 0.333, "formation_energy_eV_per_atom": -1.272, "structure_is_by_analogy": true}, {"formula": "Rb2Te2O7", "space_group": "Pbam", "share_of_atoms": 0.204, "formation_energy_eV_per_atom": -1.35, "structure_is_by_analogy": true}, {"formula": "O2", "space_group": "C2/m", "share_of_atoms": 0.018, "formation_energy_eV_per_atom": -0.028, "structure_is_from": "the Materials Project"}], "energy_above_that_mixture_meV_per_atom": -93}, "notes_on_the_results": {"notes": ["Through its 6 O, Nb shares corners with 2 Nb (Nb–O–Nb 141°) and 4 Te. Through its 6 O, Te shares corners with 4 Nb and 2 Te (Te–O–Te 136°). That count leaves out Rb.", "No moments survive from a start with parallel spins.", "The band gap is indirect, from a point near k = (0, 0.6, 0) to Γ. The least direct gap lies at the zone-boundary point k = (0.5, 0, 0.5). Here k is in the reciprocal axes of the conventional cell."]}, "run_times": {"relaxation_and_ground_state": ["The learned potential PET-MAD, first guess at the structure, which DFT may not use (18 atoms): 15 s on 4 vCPUs (AMD EPYC).", "r²SCAN single point, 3 runs (18 atoms): from 7 s (3×3×3 k-mesh) to 21 s (48 k-points, spin-polarised) on 4 vCPUs (Intel Xeon), summing to 45 s.", "r²SCAN relaxation (18 atoms, 48 k-points, 5 steps): 18 s on 4 vCPUs (Intel Xeon 6975P-C).", "r²SCAN single point with band energies, 4 runs (18 atoms, 45 k-points): from 15 s (bands at 55 k-points) to 32 s (bands at 43 k-points) on 4 vCPUs, summing to 86 s.", "r²SCAN+SOC single point with band energies (18 atoms, 3×3×3 k-mesh, bands at 10 k-points): 22 s on 4 vCPUs (AMD EPYC 9R45).", "Together these used 12 vCPU-minutes."]}}